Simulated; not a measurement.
{"formula": "Ba2PdAl3", "space_group": "P6_3/mmc", "property": "Bader charges", "method": {"name": "r²SCAN, with Bader's analysis of the density", "program": "our DFT code", "known_error": "In our tests on over 100 crystals, our DFT code's and VASP's mean charges of an element differed by 0.01 e in the median, and by about 0.3 e at most, in perchlorates, where our DFT code's match a calculation with all the electrons."}, "notes": ["A Bader charge is not an oxidation state: in a salt it's usually smaller, and in an alloy it also counts how the atoms share the space.", "Our own script averages the atoms' charges, and gives any maximum of the density on a bond between two like atoms of a non-metal or metalloid to those atoms.", "Electrons between the atoms, as in an electride, count as an atom's unless the density has a maximum there."], "structure": {"cell": {"a": 6.289, "c": 8.943}, "sites": [["Ba", "4f", "1/3", "2/3", 0.0483], ["Pd", "2a", 0, 0, 0], ["Al", "6h", 0.8585, 0.717, 0.25]], "relaxed_in": "r²SCAN", "starting_structure": "a calculated one from the Alexandria database"}, "values": {"mean_charges_e": {"Ba": 1.04, "Pd": -1.98, "Al": -0.04}, "mean_basin_volumes_Å3": {"Ba": 27.3, "Pd": 29.9, "Al": 22.9}}, "ground_state": {"method": "r²SCAN", "program": "our DFT code", "energy_above_hull_meV_per_atom": 104, "magnetic_order": "none"}, "run_times": {"this_property": ["Our DFT code, r²SCAN single point with Bader charges (12 atoms, 384 k-points): 26 s on 4 vCPUs (Intel Xeon)."]}}